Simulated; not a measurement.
{"formula": "La6YS8", "space_group": "Fm-3m", "property": "relaxed structure and formation energy", "method": {"name": "r²SCAN+rVV10", "program": "dft", "known_error": "On compounds with a large volume per atom in our tests, it missed measured formation enthalpies by 0.06 eV per atom and volumes by 1.7% on average. Its competing phases and elements may have used one too. Put on one zero, their energies agreed within 0.13 meV per atom in nine of ten, but about one magnetic run in fifty ended in another state."}, "notes": ["A learned potential took the relaxation's first steps, and DFT finished it. No distortion of lower symmetry was looked for, except any that an order of spins or orbitals brings, so the crystal may be unstable against one.", "The hull is built from a list of measured and predicted phases of these elements, in the same method. Most of those were relaxed by a learned potential and then loosely by DFT, which in a few left the potential's cell as it was.", "In our tests the cohesive energies of 22 transition metals missed by 0.4 eV per atom on average, and a compound carries its elements' errors in proportion.", "The states at the Fermi level are averaged over about 0.1 eV.", "A label such as S1 counts that element's sites, in the structure's order.", "Our list of phases has no other structure of this formula, so none was compared."], "structure": {"cell": {"a": 11.664}, "sites": [["La", "24d", 0, 0.25, 0.25], ["Y", "4a", 0, 0, 0], ["S", "8c", 0.25, 0.25, 0.25], ["S", "24e", 0.238, 0, 0]], "relaxed_in": "r²SCAN+rVV10", "before_relaxation": {"source": "a calculated one from the Alexandria database", "space_group": "Fm-3m", "cell": {"a": 11.698}, "sites": [["La", "24d", 0, 0.25, 0.25], ["Y", "4a", 0, 0, 0], ["S", "8c", 0.25, 0.25, 0.25], ["S", "24e", 0.2385, 0, 0]]}}, "values": {"formation_energy_eV_per_atom": -2.456, "energy_above_hull_meV_per_atom": 34, "cohesive_energy_eV_per_atom": 6.08, "band_gap_eV": 0.0, "states_at_fermi_level_per_eV_per_atom": 0.4, "unenhanced_sommerfeld_coefficient_mJ_per_K2_per_mol_of_atoms": 0.95, "density_g_per_cm3": 4.93, "volume_Å3_per_atom": 26.45, "magnetic_order": "none", "dimensions_of_bonding": 3, "is_polar": false, "nearest_neighbours_Å": {"Y–S": 2.78, "La–S": 2.92}, "neighbours": {"La": "6 S at 2.92 Å [LaS₆ octahedron, angles 84 to 96°]", "Y": "6 S at 2.78 Å [YS₆ octahedron]", "S1": "6 La at 2.92 Å", "S2": "1 Y at 2.78 Å and 4 La at 2.92 Å"}, "lowest_mixture_of_other_formulas": [{"formula": "LaS", "space_group": "Fm-3m", "share_of_atoms": 0.622, "formation_energy_eV_per_atom": -2.466, "structure_is_from": "the Materials Project"}, {"formula": "La10Y9S27", "space_group": "C2/m", "share_of_atoms": 0.341, "formation_energy_eV_per_atom": -2.526, "structure_is_by_analogy": true}, {"formula": "La2S3", "space_group": "Pnma", "share_of_atoms": 0.037, "formation_energy_eV_per_atom": -2.538, "structure_is_from": "the Materials Project"}], "energy_above_that_mixture_meV_per_atom": 34}, "notes_on_the_results": {"notes": ["Through its 6 S, La shares edges with 8 La and 2 Y, and corners with 6 La (La–S–La 174 to 180°). Through its 6 S, Y shares edges with 12 La.", "The formation energy is relative to double hcp La, hcp Y (ferromagnetic in r²SCAN+rVV10, unlike the real metal; the moments lower that metal by about 40 meV per Y atom) and orthorhombic S₈.", "The relaxed crystal is itself among the listed phases, one from Alexandria.", "No lower state came from starting with parallel spins. The first, coarse run had moments, which died in the relaxation."]}, "run_times": {"relaxation_and_ground_state": ["The learned potential PET-MAD, first guess at the structure, which DFT may not use (15 atoms): 10 s on 4 vCPUs (Intel Xeon).", "r²SCAN+rVV10 single point, 3 runs (15 atoms): from 14 s (5×5×5 k-mesh, light settings) to 21 s (6×6×6 k-mesh) on 4 vCPUs (AMD EPYC), summing to 52 s.", "r²SCAN+rVV10 single point, 2 runs (15 atoms, 5×5×5 k-mesh, spin-polarised, light settings): 8 to 9 s each on 16 vCPUs (AMD EPYC).", "r²SCAN+rVV10 relaxation (15 atoms, 5×5×5 k-mesh, spin-polarised, 5 steps): 8 s on 16 vCPUs (Intel Xeon).", "r²SCAN+rVV10 single point with band energies (15 atoms, 5×5×5 k-mesh, bands at 29 k-points): 10 s on 16 vCPUs (AMD EPYC).", "Together these used 13 vCPU-minutes."]}}